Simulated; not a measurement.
{"formula": "BaTiO3", "space_group": "P4mm", "property": "an insulator's optical gap, which is its quasiparticle gap less the exciton's binding", "method": {"name": "G₀W₀ with the Bethe–Salpeter equation, starting from the crystal as relaxed in r²SCAN", "program": "dft", "as_run": ["Optical gap by G₀W₀ and the Bethe–Salpeter equation, in the DFT code, from r²SCAN's states on its structure from r²SCAN. Spin–orbit coupling, phonons and the ions' screening are left out."], "by_quantity": ["optical gap: G₀W₀ and the Bethe–Salpeter equation, for the lowest exciton, which may be dark or indirect; estimated for the indirect exciton, with the direct one at 3.52 eV"], "in_general": "The lowest singlet exciton's binding energy is taken off G₀W₀'s gap from r²SCAN. Spin–orbit coupling, phonons and the ions' screening are left out. The result missed 45 measured optical gaps above 3 eV by 0.4 eV on average, against HSE06's 0.8. It averaged 0.3 eV too low above 5 eV. Those tests extrapolated the basis, where this calculation takes the DFT code's correction for it, and their errors needn't hold where compact d or f levels form a band edge. The DFT code calculates the quasiparticle levels and solves the equation. Our own scripts extrapolate both in k-points, apply the DFT code's correction for the incomplete basis, subtract the binding from the gap, and use the Wannier–Mott formula for an exciton that is too wide.", "caveats": ["No parameter was fitted to measurement, but r²SCAN is G₀W₀'s usual start here because it came nearest to measured gaps in tests, which may have included this crystal."]}, "notes": ["Optical gap by G₀W₀ and the Bethe–Salpeter equation, in the DFT code, from r²SCAN's states on its structure from r²SCAN. Spin–orbit coupling, phonons and the ions' screening are left out."], "caution": "Some of these results are doubtful; see the notes after them.", "values": {"optical_gap_by_G₀W₀_and_the_Bethe–Salpeter_equation_in_eV": "3.02 (estimated for the indirect exciton, with the direct one at 3.52 eV)", "energy_of_the_lowest_direct_exciton_by_G₀W₀_and_the_Bethe–Salpeter_equation_in_eV": 3.52, "excess_of_the_least_direct_gap_over_the_band_gap_by_G₀W₀_before_the_exciton_in_eV": 0.5, "binding_energy_of_the_exciton_that_the_optical_gap_counts_in_eV": 0.32, "band_gap_by_G₀W₀_before_the_exciton_in_eV": 3.34, "is_found_to_have_a_dark_or_weak_lowest_exciton_with_no_bright_line_within_0.4_eV_(counted_as_no_if_its_brightness_isn't_calculated)": false}, "structure": {"cell": {"a": 3.972, "c": 4.113}, "sites": [["Ba", "1a", 0, 0, 0], ["Ti", "1b", 0.5, 0.5, 0.4819], ["O", "1b", 0.5, 0.5, 0.0391], ["O", "2c", 0.5, 0, 0.5221]], "relaxed_in": "r²SCAN", "starting_structure": "a measured one from the Crystallography Open Database"}, "notes_on_the_results": {"notes": ["Band gap by G₀W₀: 3.34 eV, indirect, from A to Γ. The least direct gap is 3.84 eV, at Γ.", "On r²SCAN's bands, all moved by one shift, the equation binds the lowest singlet exciton by 0.34 eV below the least direct gap, with an electronic permittivity of 5.09 in the random-phase approximation, after numerical corrections to the 0.35 and 0.34 eV that meshes of 600 and 1183 k-points give. On G₀W₀'s own levels, by a run on a coarse mesh, that becomes 0.32 eV.", "The lowest singlet (2 states alike) is bright.", "Optical gap: 3.02 eV, with a numerical error of about 0.25 eV. That error's share from the basis isn't measured for this crystal, but is taken as 40% of G₀W₀'s correction for it, and at least 0.25 eV. The optical gap is an estimate of the indirect exciton's energy. Only the direct exciton is calculated, which lies at 3.52 eV, and the indirect one is taken to be bound as strongly. A compact exciton gains less from an indirect gap, so the real edge may lie somewhat higher. Light makes an indirect exciton only with a phonon, so absorption begins weakly.", "The compact d levels of Ti converge very slowly with the basis in GW, so where they form a band edge, the gap rests on the DFT code's correction for that basis, and may be off by a few tenths of an eV. But its accuracy isn't established for Ti, where the error may be larger."], "on_the_method": {"caveats": ["The optical gap is an estimate of the indirect exciton's energy.", "The compact d levels of Ti converge very slowly with the basis in GW, so where they form a band edge, the gap rests on the DFT code's correction for that basis, and may be off by a few tenths of an eV. But its accuracy isn't established for Ti, where the error may be larger."], "uncertainty_of_the_calculation": {"optical gap": "0.25 eV"}}}, "run_times": {"this_calculation": ["G₀W₀@r²SCAN quasiparticle energies with their ground state, 2 runs (5 atoms, 167 bands, 100 eV screening cutoff): 39 s (32 k-points) and 4.0 min (128 k-points) on 4 vCPUs.", "G₀W₀@r²SCAN quasiparticle energies without the basis correction, with their ground state (5 atoms, 128 k-points, 167 bands, 100 eV screening cutoff): 32 s on 4 vCPUs (Intel Xeon).", "G₀W₀@r²SCAN quasiparticle energies with the basis correction, with their ground state (5 atoms, 128 k-points, 127 bands, 100 eV screening cutoff): 56 s on 4 vCPUs (Intel Xeon).", "r²SCAN single point with band energies, 3 runs (5 atoms): from 2 s (128 k-points, bands at 12 k-points) to 6 s (588 k-points, bands at 53 k-points) on 4 vCPUs (AMD EPYC), summing to 13 s.", "r²SCAN DFPT permittivity and Born charges with their ground state (5 atoms, 320 k-points, 640-point k-mesh for the field's response in a reduced basis, 14×14×14 k-mesh for the sum of the electric susceptibility): 51 s on 4 vCPUs (AMD EPYC).", "BSE@r²SCAN singlet and triplet excitons with their ground state and RPA screening, 5 runs (5 atoms): from 12 s (5×5×5 k-mesh, 6 valence and 3 conduction bands, 52 empty bands in the screening, 50 eV screening cutoff) to 3.2 min (1,183 k-points, 6 valence and 3 conduction bands, 52 empty bands in the screening, 50 eV screening cutoff) on 16 vCPUs, summing to 8.2 min.", "BSE@G₀W₀@r²SCAN singlet exciton with its quasiparticle energies and ground state (5 atoms, 5×5×5 k-mesh, 6 valence and 3 conduction bands, 147 empty bands in the screening, 100 eV screening cutoff): 48 s on 16 vCPUs (AMD EPYC).", "Together these used 2.9 vCPU-hours."]}}